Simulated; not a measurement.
{"formula": "V8Sn", "space_group": "I4/mmm", "property": "a calculation that gave no result", "of": {"calculation": "the spins' linear response", "settings": {"transition": "Néel", "functional": "r2SCAN"}}, "method": {"name": "the spins' linear response, for the crystal as relaxed in r²SCAN", "program": "dft"}, "caution": "The crystal's structure or ground state is in some doubt; see the notes after the results.", "structure": {"cell": {"a": 9.125, "c": 3.079}, "sites": [["V", "8h", 0.3219, 0.3219, 0], ["V", "8i", 0.3402, 0, 0], ["Sn", "2a", 0, 0, 0]], "relaxed_in": "r²SCAN", "starting_structure": "a calculated one from the Alexandria database"}, "ground_state": {"method": "r²SCAN", "program": "dft", "energy_above_hull_meV_per_atom": 32, "magnetic_order": "antiferromagnetic", "kind_of_order_is_decided_in_this_method": false}, "notes_on_the_results": {"notes": ["The calculation in r²SCAN gave no ordering temperature. The response couldn't be completed, as happens where a moment dies on the finer mesh or the state is unstable, so there are no values.", "The remaining notes are on the crystal's structure and ground state.", "The magnetic order is undecided, since the lowest states are too close to rank with confidence. Only some starts reach its moments, and DFT often gives such a metal moments that the real one lacks, so this one's may not be real."]}, "run_times": {"this_calculation": ["r²SCAN single point (18 atoms, 60 k-points, spin-polarised, light settings): 18 s on 16 vCPUs (Intel Xeon).", "r²SCAN single point with exchange couplings, stopped by an error (18 atoms, 405 k-points, spin-polarised): 2.7 h on 16 vCPUs (AMD EPYC).", "Together these used 43 vCPU-hours."]}}